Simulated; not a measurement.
{"formula": "Pd2Au2Zn7", "space_group": "C2/m", "property": "orbital make-up of the electronic states", "method": {"name": "r²SCAN, with Löwdin's projections of the states", "program": "our DFT code", "known_error": "In our tests on 61 crystals, our DFT code and VASP agreed within 0.05 eV on a centre and 1 point on a share nine times in ten, but another choice of orbitals often changes a share by 10 to 60% of itself, and typically moves a centre by 0.1 eV, or by 0.3 for an early metal's d and 0.7 for a metal's p."}, "notes": ["Our DFT code projects the states on free atoms' orbitals, made orthogonal by Löwdin's method, and our own script averages over energy, so counts and shares are approximate.", "A shell's centre is the mean energy of the middle 80% of its filled states, over all its element's atoms, and its marks are the means around their 10% and 90% points. Its count includes its share of the bonds, so a formally empty shell has one too.", "In our tests against measurement (in arXiv:1505.05245 and arXiv:2007.11150), r²SCAN put the d states of Zn and Cd 1.6 to 3.2 eV too high.", "Energies are from the Fermi level, and states are counted down to −12 eV, or −17 for Zn 3d. A shell may have gaps between its marks, so its centre is a mean and needn't be a level. Weight in a distant band can pull a mark far out, and the centre too.", "Densities of states are of both spins, and are converged to about 5%, except beside narrow peaks and in dips. Those at the Fermi level are averaged over about 0.1 eV, so beside a steep edge they take in its tail.", "These states are calculated without spin–orbit coupling, which would split Au 5d."], "caution": "Some of these results are doubtful; see the notes after them.", "values": {"filled_shells": {"Pd 4d": {"electrons_per_atom": 9.6, "centre_eV": -3.32, "lower_mark_eV": -5.5, "upper_mark_eV": -2.1}, "Au 5d": {"electrons_per_atom": 9.8, "centre_eV": -4.98, "lower_mark_eV": -6.8, "upper_mark_eV": -3.4}, "Zn 3d": {"electrons_per_atom": 10.0, "centre_eV": -7.69, "lower_mark_eV": -8.2, "upper_mark_eV": -6.9}}, "states_at_the_fermi_level_per_eV_per_atom": 0.26, "mean_states_per_eV_per_atom_in_ranges_from_the_fermi_level": {"−1.5 to 0 eV": 0.29, "−0.3 to 0 eV": 0.28, "0 to 0.3 eV": 0.27, "0 to 1.5 eV": 0.26}, "shares_at_the_fermi_level_percent": {"Pd 4d": 10, "Au 5d": 4, "Zn 3d": 1, "the rest": 85}, "states_at_the_fermi_level_per_eV_per_atom_of_its_element": {"Pd 4d": 0.14, "Au 5d": 0.058, "Zn 3d": 0.005}}, "structure": {"cell": {"a": 9.273, "b": 7.851, "c": 4.753, "beta": 98.86}, "sites": [["Pd", "4i", 0.2516, 0, 0.2966], ["Au", "4g", 0, 0.1914, 0], ["Zn", "2c", 0, 0, 0.5], ["Zn", "4i", 0.473, 0, 0.7379], ["Zn", "8j", 0.2386, 0.1723, 0.7564]], "relaxed_in": "r²SCAN", "starting_structure": "a calculated one from the Alexandria database"}, "ground_state": {"method": "r²SCAN", "program": "our DFT code", "energy_above_hull_meV_per_atom": 94, "magnetic_order": "none"}, "notes_on_the_results": {"notes": ["Within 1.5 eV of the Fermi level the density of states, per eV and atom and averaged over about 0.1 eV, is highest (0.37) at the lower end of that range. Within 1.5 eV of the Fermi level it is lowest (0.25) at +0.55 eV.", "The rest of the states lies in shells that aren't named, such as most elements' outer s, or in no orbital, as between the atoms. At the Fermi level it is so large that the named shells are a poor description. Most metals' empty p shells aren't projected on, so their neighbours' counts and shares take in part of that weight."]}, "run_times": {"this_property": ["Our DFT code, r²SCAN single point with density of states (11 atoms, 288 k-points, 1,694-point k-mesh for the density of states): 77 s on 16 vCPUs (Intel Xeon)."]}}